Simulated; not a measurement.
{"film": "amorphous In–Ga–Zn oxide (In:Ga:Zn = 10:1:1)", "defect": "an oxygen vacancy", "series": "Oxygen vacancies in amorphous In–Ga–Zn oxide (In:Ga:Zn = 10:1:1), from site to site", "method": "Plane-wave PAW DFT in our DFT code, at the one k-point (¼, ¼, ¼) and at the film's own fixed lattice. r²SCAN found the structures, with the middle of a smooth cutoff at 330 eV in the searches and then at 540 eV. HSE06, DD-PBE0 and HISS are single points at those structures, at 510 eV. DD-PBE0 has 1/ε∞ = 0.25 of exact exchange, by the film's calculated ε∞, and HISS is a double range-separated hybrid. An even number of electrons was relaxed without spin, and then tested for a lower magnetic state in r²SCAN, but in the hybrids only at saddles with a narrow gap. \"HSE06, relaxed\" is no single point, but has each structure converged again in HSE06. At each charge DFT relaxed starting structures about the site, and for a full shell that stayed there a learned potential proposed more. The lowest form at the site was taken, which needn't be the lowest in the cell. Where hops were searched, it then settled, step by step, into any lower minimum that it reaches with its electrons kept, either over less than 0.2 eV or, if that minimum is no hop away, by a way no higher than its lowest hop. Values are for the settled form unless they say otherwise. A vacancy lies at that O site of the perfect film which is left over when all O are matched to those by the least movement, so it can move while trapped electrons stay on some of the same metals. An ionised one often settles at another site, and its main level then includes that move. Annealing, which wasn't done, would let an ionised one find lower sites and the glass close up further about it, and so raise its levels. A formation energy has the Fermi level at the conduction edge, counts O from ½O₂ and H from ½H₂ at rest, and has Kumagai and Oba's correction for a charge's images. A level (q/q′) is the Fermi level at which those charges tie. Levels are counted from the same method's conduction edge in the perfect cell, with its atoms at rest, so a negative one is in the gap and a positive one in the band. That edge is at Γ, from a 2×2×2 mesh. Electrons that spread over more than a quarter of the atoms are the band's, and give no value. Atoms' shares and charges, lengths and harmonic wavenumbers are r²SCAN's. A free energy adds the ideal gas and three modes for each atom that comes or goes, and no other change in the film's vibrations or edges. To see whether the glass itself had relaxed, each full shell's form was undone, with any missing O put back in the best of up to 25 holes. A form one hop away wasn't, and may include such a gain. It's the end of one of the lowest few hops, and others may end lower. In, Ga and Zn count as bonded to O within 2.65, 2.35 and 2.5 Å, and to H within 2.45, 2.2 and 2.25. A bond to O is broken or made if it passes that by 0.15 Å on both sides. Coordinates are in Å from the O, the vacant site, the H or the middle of two H.", "film's_making": "The film is modelled by 7 cubic, periodic and stoichiometric cells of 177 atoms, with no surface and no hydrogen of their own. A learned potential cooled each from a melt, at 30 K/ps from 1,900 to 700 K, at no pressure. Most compositions were cooled more slowly, but those like this one then tend to crystallise. 1 more of this film's cells was dropped for beginning to crystallise. r²SCAN relaxed the cells to zero pressure, though a cube keeps a shear stress of about 1 GPa, and aged them: it put a vacancy (neutral, and +2) or a proton at each O, or a hydride beside each metal atom, relaxed, undid that and relaxed again, and kept any form that was over 0.04 eV lower with no O–O or metal–metal bond. A wider search can still find lower ones. A sputtered or ALD film isn't made so, and its structure may differ.", "known_errors": "At 34 sites r²SCAN's search was repeated with twice the effort and another seed. Of their 60 forms, 49 kept their energy within 0.05 eV. Seven came out lower, by up to 0.4 eV (about 30% of r²SCAN's gap), and four higher, by up to 0.75. Forms in five compositions were relaxed again in cells eight times as large, in r²SCAN at the lower cutoff and with no new search. Some bare vacancies then gave their electrons to the band, and fell by 0.4 to 1.5 eV (30% of r²SCAN's gap or more), so the small cell can hold forms that a film wouldn't. They were all three neutral ones whose filled level lay within 0.3 eV of the conduction edge, three of 13 from there to 0.7, and seven of nine at +1 within 0.6, but none of 13 deeper forms. With electrons kept at the defect, 39 levels moved by 0.05 eV (root mean square; 4% of that gap), and 81 formation energies by 0.06, but 20 others, in which more than five atoms move over 0.5 Å, by 0.18 (15%). At the same structures, 16 r²SCAN levels differed in VASP by 0.04 eV, and 40 formation energies by 0.07 (root mean squares; 3 and 5% of the gap). From each method's conduction edge, 29 levels lay on average 0.57 eV higher in r²SCAN than in the RPA with G₀W₀'s edge, and 0.40 higher in HSE06 (19 and 14% of G₀W₀'s gap). DD-PBE0's and HISS's differed from the RPA's by 2 and 5% of it (root mean squares), though their gaps are 17% wider. Where the ionised vacancy barely stays at its site, how far it settles depends on the search. ", "lab_check": "We found no measured thermodynamic level or formation energy of this defect in an amorphous film, so those and their trends with composition are unchecked. In crystalline ZnO, each method makes the vacancy deep, with no stable +1 charge, as is observed. Its filled level's depth there was 32% (1.0 eV) less than its absorption peak's energy in HSE06, which misses our bar of 0.8 eV, and 9 to 11% less in DD-PBE0 and HISS. With no bar set, 53 neutral vacancies' filled levels in amorphous InGaZnO₄ were compared with the mean optical depths of states in two sorts of transistor, which were put down to vacancies only by comparison with DFT. On average HSE06's were 17 and 31% too shallow, DD-PBE0's 36 and 13% too deep, and HISS's within 15%. HSE06's gap of amorphous InGaZnO₄ is 21% under measured ones, and DD-PBE0's and HISS's are 8 to 9% over.", "cell": {"atoms": "In60 Ga6 Zn6 O105", "side_Å": 13.43, "film's_density_g/cm³": 6.57}, "site": "cell 7, site 121 (In4), an O that was chosen at random, apart from its cell's others", "that_O_in_the_perfect_film": {"its_metals_(and_how_many_O_each_has)": "In at 2.05 Å (5 O), In at 2.18 Å (6 O), In at 2.21 Å (6 O), In at 2.28 Å (6 O)", "Bader_charge_e": -1.29, "electron's_potential_energy_over_the_mean_at_O_eV": 0.14, "atoms_within_3.5_Å_xyz": "O 0.00 0.00 0.00; In 2.01 -0.06 -0.41; In -0.80 -1.11 1.69; In -0.58 -1.30 -1.70; In -1.62 1.56 -0.39; O 1.15 -0.16 -2.52; O -1.47 -2.38 -0.11; O -2.05 0.23 -1.93; O -2.52 0.13 1.46; O -0.17 0.52 2.89; O -0.23 2.56 -1.59; O 0.72 -2.53 1.65; O 2.51 -0.29 2.08; O 2.84 1.82 -0.67"}, "cell's_gap_eV": {"r²SCAN": 1.16, "DD-PBE0": 2.81, "HISS": 3.02}, "calculated_static_permittivity_in_the_correction": 14.6, "charges": [{"charge": "+2", "starting_structures": "28, of which 1 went to another place or bonding", "film's_change": {"furthest_move": "O by 0.53 Å", "move_over_0.5_Å": "1 O", "bonds_broken": "1 Zn–O", "bonds_made": "1 Zn–O"}, "atoms_within_3.5_Å_xyz": "In 2.12 -0.13 -0.29; O 0.94 -0.16 -2.04; In -0.69 -1.45 -1.78; In -0.92 -1.21 1.85; O -0.10 0.63 2.54; In -1.98 1.72 -0.45; O -1.48 -2.29 -0.05; O -2.06 0.17 -1.80; O 0.80 -2.26 1.36; O -0.29 2.44 -1.43; O -2.49 0.14 1.40; O 2.53 -0.22 1.94; O 2.79 1.80 -0.60", "formation_energy_eV": {"r²SCAN": 2.76, "DD-PBE0": 3.55}, "of_which_the_images'_correction_in_r²SCAN_eV": 0.36, "a_lower_form_one_hop_away": {"hop": "the vacancy moves", "barrier_in_r²SCAN_eV": 0.26, "formation_energy_eV": {"r²SCAN": 2.1, "DD-PBE0": 2.85, "HISS": 3.23}}}, {"charge": "+1", "starting_structures": "6, of which 6 gave electrons to the conduction band", "no_form": "r²SCAN found none here, and the hybrids weren't tried."}, {"charge": "0", "starting_structures": "35", "trapped_electrons": {"of_the_highest_filled_level": "In with 3 O has 20% (and gains 0.68 e), In with 4 O has 13% (and gains 0.46 e)", "closest_of_those_metals": "In–In at 2.86 Å, against 3.66 in the perfect film"}, "film's_change": {"furthest_move": "O by 1.12 Å", "move_over_0.5_Å": "8 O, 3 In and 1 Ga", "bonds_broken": "7 In–O and 1 Ga–O", "bonds_made": "5 In–O"}, "atoms_within_3.5_Å_xyz": "In -0.18 -0.80 1.30; In 1.85 0.01 -0.53; In -0.45 -1.54 -1.78; In -1.88 1.68 -0.49; O -2.18 -0.03 1.40; O -1.93 0.04 -1.76; O -1.07 -2.47 0.00; O -0.13 2.30 -1.42; O 1.07 -0.19 -2.58; O 0.08 0.69 2.73; O 0.66 -2.42 2.37; O 2.87 1.78 -0.84", "trapped_electrons'_Kohn–Sham_level_eV": {"r²SCAN": -0.71, "DD-PBE0": -1.97, "HISS": -1.89}, "formation_energy_eV": {"r²SCAN": 2.97, "DD-PBE0": 2.58, "HISS": 2.8}}], "level_(+2/0)_from_the_conduction_edge_eV": {"r²SCAN": 0.11, "DD-PBE0": -0.48, "HISS": -0.62}, "that_level_with_the_lower_forms_one_hop_away_eV": {"r²SCAN": 0.44, "DD-PBE0": -0.14, "HISS": -0.22}, "stable_charge_at_the_conduction_edge,_before_any_hop": {"r²SCAN": "+2", "DD-PBE0": "0", "HISS": "0"}, "those_methods_agree_on_it": false, "notes": ["At charge 0, the film doesn't go back once the defect is undone, but in r²SCAN stays 0.06 eV over where it began.", "In HSE06 and relaxed HSE06, the other charge is the stable one after that hop.", "HSE06's relaxation of the perfect film moved an atom by 0.6 Å, so its formation energies may include a change of the film's own."], "note_on_the_runs": "A run of rough relaxations has up to four, with the time of all and the steps of the longest.", "run_times": ["rough r²SCAN relaxations of a search, in our DFT code, 24 runs (176 to 177 atoms): 52 to 1,204 s each on 8 vCPUs (AMD EPYC, Intel Xeon).", "relaxations with a learned potential, and not DFT, 2 runs (176 atoms): 7 to 9 s each on one shared H100.", "r²SCAN relaxation and single point, in our DFT code, 3 runs (176 to 177 atoms): 198 to 499 s each on 8 vCPUs (AMD EPYC, Intel Xeon).", "single points in HSE06, DD-PBE0, HISS, with the search for lower states, in our DFT code, 2 runs (176 atoms): 953 to 3,281 s each on 16 vCPUs (AMD EPYC, Intel Xeon).", "HSE06 relaxation and single point, in our DFT code, 2 runs (176 atoms): 991 to 1,370 s each on 16 vCPUs (Intel Xeon).", "rough r²SCAN relaxations of a search, in our DFT code, 6 runs (176 atoms): 189 to 1,078 s each on 4 vCPUs (AMD EPYC, Intel Xeon).", "the molecule O₂ in each method, in our DFT code (2 atoms): 82 s on one H200.", "r²SCAN force constants by finite differences, in our DFT code (177 atoms): 254 s on 8 vCPUs (AMD EPYC).", "rough r²SCAN relaxations of a search, in our DFT code (177 atoms): 9 s on one H200.", "r²SCAN relaxation and single point, in our DFT code (177 atoms): 16 s on one H200.", "single points in HSE06, DD-PBE0, HISS, with the search for lower states, in our DFT code (177 atoms): 48 s on one H200.", "HSE06 relaxation and single point, in our DFT code (177 atoms): 28 s on one H200.", "single points in r²SCAN, HSE06, DD-PBE0, HISS, with the search for lower states, in our DFT code (177 atoms): 148 s on one H200.", "single points in HSE06, with the search for lower states, in our DFT code (177 atoms): 44 s on one H200."]}